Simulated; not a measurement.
{"material": "amorphous Al₀.₈Sc₀.₂O₀.₉₁N₀.₃₉ on GaN", "family": "amorphous insulators on GaN and silicon carbide", "design": {"channel": "GaN", "host": "Al", "guest": "Sc", "share": 0.2, "nitrogen": 0.3}, "what": "one periodic stack of amorphous Al₀.₈Sc₀.₂O₀.₉₁N₀.₃₉ and GaN(0001), with two interfaces", "formula": "Al48Ga120Sc12H18N146O60", "method": "Quenched from the melt with the learned potential PET-MAD, and partly relaxed in r²SCAN with the channel's inner planes held. The barriers use this stack's line-up, HSE06 edges for the channel, and dielectric-dependent PBE0 edges for the vibrating glass. The channel is two mirrored halves, whose backs are capped with hydrogen and face each other across a gap.", "check_against_measurements": {"summary": "Barriers for holes were compared with 18 photoemission values from three groups, mostly of simple oxides on GaN. A change of insulator within one group's values was 0.63 eV off, against 1.03 eV for predicting no change, but among the metal oxides alone it was hardly better than predicting no change. Barriers for electrons failed the same check (1.6 eV off, no better than no change), and oxynitrides, the interface's own dipole and the other properties are unchecked.", "properties": {"barrier for holes": {"bar": "missed, with an error in a change of 0.63 eV, where 0.5 was allowed and predicting no change gives 1.03", "least_change_taken_as_resolved": "0.65 eV"}}, "failed": {"barrier for electrons": "an error in a change of 1.63 eV, against a bar of 0.50 and 1.60 for predicting no change"}}, "known_limit": "Against 12 measured cases on GaN and SiC, ten of this method's conduction edges were within about 0.8 eV, as often high as low. MgO's was about 3 eV too low, and that of an oxide of Al and Ti 1.5 eV too high. So a change in the barrier for electrons between insulators was no better than predicting none.", "caveats": ["By our own rule, a cell is partly crystallised if its cations' strongest Bragg peak is over half a perfect crystal's. Glassy ones have 0.15 to 0.4 of it, and some lie between.", "The hybrid's gaps of these glasses can miss those of real films by about 2 eV either way. Silica's is 9.9 eV against a measured 8.9 (Afanas'ev and Stesmans, 2000), and MgO's barriers on GaN are 2.3 eV for holes and 0.1 for electrons, against a measured 1.2 and 2.8 (Supardan and colleagues, 2019)."], "against_photoemission": "This very pair wasn't compared. In the check's Al₂O₃ on GaN, the insulator's conduction edge over the channel's valence edge is 0.13 eV above the median of 3 series of measurements (whose values span 0.8 eV), and the barrier for holes is within 0.1 eV of the median of 2 series of measurements (whose values span 0.8 eV). Nitrogen moves the valence edge, and this design may miss by another amount.", "quench_ps": 13.8, "partly_crystallised": false, "strongest_bragg_peak_of_the_cations": 0.185, "barriers_ev": {"electrons": 1.659, "holes": 0.42}, "r2scan_gap_at_one_k_point_ev": 0.758, "largest_force_left_ev_angstrom": 0.053, "structure_from_learned_potential": {"lattice_angstrom": [[9.567, 5.524, 0.0], [-9.567, 5.524, 0.0], [0.0, 0.0, 47.788]], "sites_fractional": [["Ga", 0.002, 0.506, 0.5859], ["Ga", 0.1682, 0.8384, 0.5858], ["Ga", 0.0067, 0.0094, 0.5839], ["Ga", 0.1717, 0.3463, 0.5875], ["Ga", 0.3356, 0.6787, 0.5893], ["Ga", 0.3405, 0.1744, 0.5871], ["Ga", 0.5008, 0.5109, 0.5864], ["Ga", 0.6741, 0.8421, 0.5844], ["Ga", 0.5087, 0.0066, 0.5871], ["Ga", 0.6684, 0.3425, 0.5861], ["Ga", 0.8397, 0.6736, 0.5883], ["Ga", 0.8431, 0.1763, 0.5906], ["N", 0.1701, 0.6728, 0.5734], ["N", 0.3394, 0.0064, 0.575], ["N", 0.1762, 0.1792, 0.5734], ["N", 0.3358, 0.5127, 0.5738], ["N", 0.5026, 0.8378, 0.5735], ["N", 0.5012, 0.3424, 0.5738], ["N", 0.6713, 0.6719, 0.5733], ["N", 0.84, 0.0107, 0.573], ["N", 0.6735, 0.1754, 0.5749], ["N", 0.8357, 0.5065, 0.5734], ["N", 0.0039, 0.8397, 0.5725], ["N", 0.0029, 0.3395, 0.5739], ["Ga", 0.1676, 0.667, 0.5327], ["Ga", 0.3343, 0.0009, 0.533], ["Ga", 0.1686, 0.1691, 0.5326], ["Ga", 0.3333, 0.5018, 0.533], ["Ga", 0.4992, 0.8329, 0.5327], ["Ga", 0.5001, 0.3346, 0.5327], ["Ga", 0.6677, 0.6669, 0.5327], ["Ga", 0.8342, 0.0021, 0.5324], ["Ga", 0.6685, 0.1678, 0.5335], ["Ga", 0.8338, 0.5012, 0.5327], ["Ga", 0.9998, 0.8332, 0.5323], ["Ga", 0.9997, 0.3331, 0.5331], ["N", 0.0, 0.5, 0.5194], ["N", 0.1667, 0.8333, 0.5194], ["N", 0.0, 0.0, 0.5194], ["N", 0.1667, 0.3333, 0.5194], ["N", 0.3333, 0.6667, 0.5194], ["N", 0.3333, 0.1667, 0.5194], ["N", 0.5, 0.5, 0.5194], ["N", 0.6667, 0.8333, 0.5194], ["N", 0.5, 0.0, 0.5194], ["N", 0.6667, 0.3333, 0.5194], ["N", 0.8333, 0.6667, 0.5194], ["N", 0.8333, 0.1667, 0.5194], ["Ga", 0.0, 0.5, 0.4784], ["Ga", 0.1667, 0.8333, 0.4784], ["Ga", 0.0, 0.0, 0.4784], ["Ga", 0.1667, 0.3333, 0.4784], ["Ga", 0.3333, 0.6667, 0.4784], ["Ga", 0.3333, 0.1667, 0.4784], ["Ga", 0.5, 0.5, 0.4784], ["Ga", 0.6667, 0.8333, 0.4784], ["Ga", 0.5, 0.0, 0.4784], ["Ga", 0.6667, 0.3333, 0.4784], ["Ga", 0.8333, 0.6667, 0.4784], ["Ga", 0.8333, 0.1667, 0.4784], ["N", 0.1667, 0.6667, 0.465], ["N", 0.3333, 1.0, 0.465], ["N", 0.1667, 0.1667, 0.465], ["N", 0.3333, 0.5, 0.465], ["N", 0.5, 0.8333, 0.465], ["N", 0.5, 0.3333, 0.465], ["N", 0.6667, 0.6667, 0.465], ["N", 0.8333, 1.0, 0.465], ["N", 0.6667, 0.1667, 0.465], ["N", 0.8333, 0.5, 0.465], ["N", 0.0, 0.8333, 0.465], ["N", 1.0, 0.3333, 0.465], ["Ga", 0.1667, 0.6667, 0.4241], ["Ga", 0.3333, 1.0, 0.4241], ["Ga", 0.1667, 0.1667, 0.4241], ["Ga", 0.3333, 0.5, 0.4241], ["Ga", 0.5, 0.8333, 0.4241], ["Ga", 0.5, 0.3333, 0.4241], ["Ga", 0.6667, 0.6667, 0.4241], ["Ga", 0.8333, 1.0, 0.4241], ["Ga", 0.6667, 0.1667, 0.4241], ["Ga", 0.8333, 0.5, 0.4241], ["Ga", 0.0, 0.8333, 0.4241], ["Ga", 1.0, 0.3333, 0.4241], ["N", 0.0, 0.5, 0.4107], ["N", 0.1667, 0.8333, 0.4107], ["N", 0.0, 0.0, 0.4107], ["N", 0.1667, 0.3333, 0.4107], ["N", 0.3333, 0.6667, 0.4107], ["N", 0.3333, 0.1667, 0.4107], ["N", 0.5, 0.5, 0.4107], ["N", 0.6667, 0.8333, 0.4107], ["N", 0.5, 0.0, 0.4107], ["N", 0.6667, 0.3333, 0.4107], ["N", 0.8333, 0.6667, 0.4107], ["N", 0.8333, 0.1667, 0.4107], ["Ga", 0.0, 0.5, 0.3697], ["Ga", 0.1667, 0.8333, 0.3697], ["Ga", 0.0, 0.0, 0.3697], ["Ga", 0.1667, 0.3333, 0.3697], ["Ga", 0.3333, 0.6667, 0.3697], ["Ga", 0.3333, 0.1667, 0.3697], ["Ga", 0.5, 0.5, 0.3697], ["Ga", 0.6667, 0.8333, 0.3697], ["Ga", 0.5, 0.0, 0.3697], ["Ga", 0.6667, 0.3333, 0.3697], ["Ga", 0.8333, 0.6667, 0.3697], ["Ga", 0.8333, 0.1667, 0.3697], ["N", 0.1667, 0.6667, 0.3563], ["N", 0.3333, 1.0, 0.3563], ["N", 0.1667, 0.1667, 0.3563], ["N", 0.3333, 0.5, 0.3563], ["N", 0.5, 0.8333, 0.3563], ["N", 0.5, 0.3333, 0.3563], ["N", 0.6667, 0.6667, 0.3563], ["N", 0.8333, 1.0, 0.3563], ["N", 0.6667, 0.1667, 0.3563], ["N", 0.8333, 0.5, 0.3563], ["N", 0.0, 0.8333, 0.3563], ["N", 1.0, 0.3333, 0.3563], ["H", 0.3333, 1.0, 0.335], ["H", 0.1667, 0.1667, 0.335], ["H", 0.3333, 0.5, 0.335], ["H", 0.5, 0.8333, 0.335], ["H", 0.6667, 0.6667, 0.335], ["H", 0.6667, 0.1667, 0.335], ["H", 0.8333, 0.5, 0.335], ["H", 0.0, 0.8333, 0.335], ["H", 1.0, 0.3333, 0.335], ["Ga", 0.9977, 0.4934, 0.0008], ["Ga", 0.1603, 0.8245, 0.9984], ["Ga", 0.9987, 0.0002, 0.0011], ["Ga", 0.1635, 0.333, 0.0003], ["Ga", 0.3298, 0.6605, 0.0017], ["Ga", 0.327, 0.1562, 0.0007], ["Ga", 0.497, 0.4926, 0.0023], ["Ga", 0.6669, 0.8287, 0.0019], ["Ga", 0.5025, 0.0021, 0.9987], ["Ga", 0.6692, 0.3276, 0.9983], ["Ga", 0.8321, 0.6615, 0.0029], ["Ga", 0.831, 0.1631, 0.9975], ["N", 0.1635, 0.6627, 0.0133], ["N", 0.3303, 0.9904, 0.0123], ["N", 0.1668, 0.1674, 0.0137], ["N", 0.3317, 0.4957, 0.014], ["N", 0.4982, 0.8318, 0.0122], ["N", 0.498, 0.3237, 0.0127], ["N", 0.6641, 0.6612, 0.0148], ["N", 0.8313, 0.9966, 0.0134], ["N", 0.6659, 0.1624, 0.0134], ["N", 0.8324, 0.4943, 0.014], ["N", 0.9987, 0.8322, 0.0134], ["N", 0.9962, 0.3284, 0.014], ["Ga", 0.1657, 0.6665, 0.0544], ["Ga", 0.3333, 0.9983, 0.0539], ["Ga", 0.1671, 0.1674, 0.0546], ["Ga", 0.3327, 0.499, 0.0549], ["Ga", 0.4999, 0.834, 0.0541], ["Ga", 0.5004, 0.3314, 0.0541], ["Ga", 0.6665, 0.6662, 0.0553], ["Ga", 0.8335, 0.0007, 0.0543], ["Ga", 0.6672, 0.1663, 0.0539], ["Ga", 0.833, 0.4982, 0.0547], ["Ga", 0.0005, 0.8338, 0.0545], ["Ga", 0.999, 0.3323, 0.0544], ["N", 0.0, 0.5, 0.0677], ["N", 0.1667, 0.8333, 0.0677], ["N", 0.0, 0.0, 0.0677], ["N", 0.1667, 0.3333, 0.0677], ["N", 0.3333, 0.6667, 0.0677], ["N", 0.3333, 0.1667, 0.0677], ["N", 0.5, 0.5, 0.0677], ["N", 0.6667, 0.8333, 0.0677], ["N", 0.5, 0.0, 0.0677], ["N", 0.6667, 0.3333, 0.0677], ["N", 0.8333, 0.6667, 0.0677], ["N", 0.8333, 0.1667, 0.0677], ["Ga", 0.0, 0.5, 0.1087], ["Ga", 0.1667, 0.8333, 0.1087], ["Ga", 0.0, 0.0, 0.1087], ["Ga", 0.1667, 0.3333, 0.1087], ["Ga", 0.3333, 0.6667, 0.1087], ["Ga", 0.3333, 0.1667, 0.1087], ["Ga", 0.5, 0.5, 0.1087], ["Ga", 0.6667, 0.8333, 0.1087], ["Ga", 0.5, 0.0, 0.1087], ["Ga", 0.6667, 0.3333, 0.1087], ["Ga", 0.8333, 0.6667, 0.1087], ["Ga", 0.8333, 0.1667, 0.1087], ["N", 0.1667, 0.6667, 0.1221], ["N", 0.3333, 1.0, 0.1221], ["N", 0.1667, 0.1667, 0.1221], ["N", 0.3333, 0.5, 0.1221], ["N", 0.5, 0.8333, 0.1221], ["N", 0.5, 0.3333, 0.1221], ["N", 0.6667, 0.6667, 0.1221], ["N", 0.8333, 1.0, 0.1221], ["N", 0.6667, 0.1667, 0.1221], ["N", 0.8333, 0.5, 0.1221], ["N", 0.0, 0.8333, 0.1221], ["N", 1.0, 0.3333, 0.1221], ["Ga", 0.1667, 0.6667, 0.163], ["Ga", 0.3333, 1.0, 0.163], ["Ga", 0.1667, 0.1667, 0.163], ["Ga", 0.3333, 0.5, 0.163], ["Ga", 0.5, 0.8333, 0.163], ["Ga", 0.5, 0.3333, 0.163], ["Ga", 0.6667, 0.6667, 0.163], ["Ga", 0.8333, 1.0, 0.163], ["Ga", 0.6667, 0.1667, 0.163], ["Ga", 0.8333, 0.5, 0.163], ["Ga", 0.0, 0.8333, 0.163], ["Ga", 1.0, 0.3333, 0.163], ["N", 0.0, 0.5, 0.1764], ["N", 0.1667, 0.8333, 0.1764], ["N", 0.0, 0.0, 0.1764], ["N", 0.1667, 0.3333, 0.1764], ["N", 0.3333, 0.6667, 0.1764], ["N", 0.3333, 0.1667, 0.1764], ["N", 0.5, 0.5, 0.1764], ["N", 0.6667, 0.8333, 0.1764], ["N", 0.5, 0.0, 0.1764], ["N", 0.6667, 0.3333, 0.1764], ["N", 0.8333, 0.6667, 0.1764], ["N", 0.8333, 0.1667, 0.1764], ["Ga", 0.0, 0.5, 0.2174], ["Ga", 0.1667, 0.8333, 0.2174], ["Ga", 0.0, 0.0, 0.2174], ["Ga", 0.1667, 0.3333, 0.2174], ["Ga", 0.3333, 0.6667, 0.2174], ["Ga", 0.3333, 0.1667, 0.2174], ["Ga", 0.5, 0.5, 0.2174], ["Ga", 0.6667, 0.8333, 0.2174], ["Ga", 0.5, 0.0, 0.2174], ["Ga", 0.6667, 0.3333, 0.2174], ["Ga", 0.8333, 0.6667, 0.2174], ["Ga", 0.8333, 0.1667, 0.2174], ["N", 0.1667, 0.6667, 0.2308], ["N", 0.3333, 1.0, 0.2308], ["N", 0.1667, 0.1667, 0.2308], ["N", 0.3333, 0.5, 0.2308], ["N", 0.5, 0.8333, 0.2308], ["N", 0.5, 0.3333, 0.2308], ["N", 0.6667, 0.6667, 0.2308], ["N", 0.8333, 1.0, 0.2308], ["N", 0.6667, 0.1667, 0.2308], ["N", 0.8333, 0.5, 0.2308], ["N", 0.0, 0.8333, 0.2308], ["N", 1.0, 0.3333, 0.2308], ["H", 0.3333, 1.0, 0.2521], ["H", 0.1667, 0.1667, 0.2521], ["H", 0.3333, 0.5, 0.2521], ["H", 0.5, 0.8333, 0.2521], ["H", 0.6667, 0.6667, 0.2521], ["H", 0.6667, 0.1667, 0.2521], ["H", 0.8333, 0.5, 0.2521], ["H", 0.0, 0.8333, 0.2521], ["H", 1.0, 0.3333, 0.2521], ["O", 0.7566, 0.7675, 0.8676], ["O", 0.2696, 0.8532, 0.8565], ["N", 0.1863, 0.352, 0.6275], ["Al", 0.6211, 0.1031, 0.817], ["Al", 0.0134, 0.2734, 0.6508], ["O", 0.3197, 0.6508, 0.8627], ["Sc", 0.3334, 0.5588, 0.7255], ["N", 0.36, 0.7634, 0.8121], ["O", 0.337, 0.359, 0.7211], ["Al", 0.7065, 0.3003, 0.7065], ["O", 0.1282, 0.4908, 0.7292], ["O", 0.9999, 0.5184, 0.6249], ["O", 0.7347, 0.5723, 0.8213], ["N", 0.2545, 0.003, 0.8152], ["O", 0.0848, 0.6667, 0.8151], ["O", 0.3162, 0.5111, 0.6793], ["O", 0.4842, 0.7521, 0.9064], ["Al", 0.5545, 0.7726, 0.7465], ["Al", 0.3791, 0.1574, 0.7957], ["Sc", 0.4932, 0.817, 0.9463], ["Al", 0.7951, 0.0752, 0.7329], ["Al", 0.2874, 0.3395, 0.6855], ["O", 0.6745, 0.9406, 0.7581], ["O", 0.3344, 0.2879, 0.9146], ["O", 0.5932, 0.4625, 0.8663], ["O", 0.4318, 0.7777, 0.7225], ["Al", 0.3344, 0.5284, 0.6413], ["O", 0.0296, 0.0383, 0.9624], ["Al", 0.3004, 0.6436, 0.8982], ["Al", 0.15, 0.9918, 0.9473], ["Al", 0.6105, 0.1629, 0.8698], ["Al", 0.6611, 0.6426, 0.9516], ["O", 0.5259, 0.1363, 0.785], ["Al", 0.0369, 0.5018, 0.6986], ["N", 0.1171, 0.197, 0.6722], ["Al", 0.8388, 0.1114, 0.895], ["Al", 0.7539, 0.7426, 0.831], ["Sc", 0.966, 0.9703, 0.8865], ["Sc", 0.5987, 0.5135, 0.7019], ["Sc", 0.825, 0.4342, 0.6504], ["Sc", 0.9097, 0.6462, 0.7996], ["O", 0.0881, 0.9096, 0.9143], ["Sc", 0.849, 0.8094, 0.7411], ["Al", 0.287, 0.3286, 0.8277], ["Al", 0.8498, 0.325, 0.8102], ["Al", 0.0184, 0.035, 0.6941], ["O", 0.6535, 0.6376, 0.9151], ["Al", 0.5137, 0.2788, 0.6494], ["O", 0.5336, 0.9914, 0.6253], ["O", 0.1297, 0.829, 0.96], ["O", 0.2183, 0.4726, 0.9119], ["O", 0.1303, 0.0168, 0.861], ["Al", 0.8395, 0.4958, 0.9471], ["O", 0.5342, 0.0092, 0.9581], ["O", 0.1956, 0.6876, 0.9185], ["Al", 0.9589, 0.1837, 0.8295], ["Al", 1.0, 0.1754, 0.9475], ["O", 0.6899, 0.8516, 0.6234], ["O", 0.422, 0.6283, 0.7646], ["O", 0.9369, 0.8332, 0.8196], ["Al", 0.546, 0.1646, 0.7466], ["Sc", 0.4947, 0.9661, 0.704], ["O", 0.66, 0.6819, 0.6721], ["O", 0.9105, 0.961, 0.773], ["O", 0.6528, 0.3642, 0.6246], ["O", 0.1425, 0.8167, 0.6248], ["N", 0.3799, 0.0619, 0.7248], ["O", 0.5897, 0.3592, 0.9097], ["N", 0.836, 0.1584, 0.9586], ["Al", 0.065, 0.7379, 0.9228], ["Al", 0.2389, 0.8295, 0.817], ["O", 0.2929, 0.3298, 0.8655], ["O", 0.7694, 0.9385, 0.9086], ["O", 0.961, 0.3658, 0.6739], ["O", 0.8181, 0.6358, 0.7632], ["O", 0.3135, 0.129, 0.9613], ["Al", 0.1862, 0.1827, 0.6371], ["O", 0.955, 0.2179, 0.7487], ["O", 0.7826, 0.534, 0.6844], ["O", 0.1377, 0.3467, 0.9616], ["Al", 0.4532, 0.6704, 0.801], ["N", 0.1127, 0.1784, 0.8126], ["O", 0.4493, 0.3575, 0.6729], ["N", 0.9038, 0.0868, 0.8612], ["N", 0.031, 0.8916, 0.6747], ["O", 0.64, 0.2638, 0.6719], ["Sc", 0.1918, 0.8952, 0.7013], ["O", 0.7072, 0.1649, 0.9029], ["Al", 0.969, 0.3842, 0.7501], ["N", 0.0247, 0.1735, 0.9098], ["O", 0.3267, 0.4968, 0.8156], ["Al", 0.314, 0.1849, 0.7322], ["Al", 0.0097, 0.8556, 0.6373], ["Al", 0.6168, 0.403, 0.8335], ["Al", 0.7152, 0.5323, 0.8973], ["Al", 0.2893, 0.0195, 0.8561], ["N", 0.6818, 0.3243, 0.9583], ["O", 0.3511, 0.1908, 0.6282], ["N", 0.851, 0.1673, 0.6302], ["N", 0.6436, 0.781, 0.8084], ["O", 0.0038, 0.5092, 0.9606], ["N", 0.7962, 0.1287, 0.8054], ["N", 0.5585, 0.0049, 0.8497], ["O", 0.4395, 0.1607, 0.8722], ["Al", 0.6921, 0.1703, 0.9436], ["Al", 0.6958, 0.0037, 0.6404], ["O", 0.1295, 0.0787, 0.725], ["N", 0.5959, 0.909, 0.6723], ["N", 0.6353, 0.6963, 0.7245], ["Sc", 0.4776, 0.3096, 0.9444], ["N", 0.8813, 0.4299, 0.7782], ["Al", 0.444, 0.3196, 0.8845], ["Al", 0.4328, 0.8546, 0.6502], ["Sc", 0.1918, 0.5621, 0.829], ["N", 0.8419, 0.6971, 0.6274], ["N", 0.8882, 0.5871, 0.9132], ["O", 0.8049, 0.6298, 0.9645], ["N", 0.6931, 0.2857, 0.835], ["O", 0.5118, 0.4881, 0.9634], ["Al", 0.1394, 0.6696, 0.642], ["Al", 0.2003, 0.3096, 0.8993], ["Al", 0.6775, 0.692, 0.6362], ["O", 0.5004, 0.5578, 0.6252], ["O", 0.9882, 0.7687, 0.7221], ["Al", 0.6549, 0.7752, 0.8955], ["O", 0.3411, 0.9023, 0.6742], ["O", 0.0095, 0.3695, 0.8282], ["O", 0.2952, 0.1939, 0.7686], ["N", 0.673, 0.1376, 0.7244], ["Al", 0.7823, 0.4711, 0.7515], ["O", 0.4391, 0.3082, 0.8187], ["Al", 0.6791, 0.8233, 0.6926], ["Al", 0.0861, 0.0032, 0.8246], ["Al", 0.9384, 0.7016, 0.6874], ["O", 0.6401, 0.783, 0.9633], ["Al", 0.1613, 0.5136, 0.9453], ["N", 0.8427, 0.9702, 0.7093], ["Al", 0.4174, 0.8291, 0.8485], ["Sc", 0.0803, 0.143, 0.767], ["N", 0.6161, 0.3559, 0.7333], ["N", 0.3141, 0.6828, 0.6314], ["Al", 0.7563, 0.9524, 0.7913], ["N", 0.0773, 0.6574, 0.6788], ["O", 0.0569, 0.0217, 0.6218], ["O", 0.3194, 0.6497, 0.9625], ["O", 0.882, 0.43, 0.7221]]}, "structure_after_r2scan": {"lattice_angstrom": [[9.567, 5.524, 0.0], [-9.567, 5.524, 0.0], [0.0, 0.0, 47.788]], "sites_fractional": [["Ga", 0.9996, 0.5028, 0.5858], ["Ga", 0.1661, 0.8357, 0.5862], ["Ga", 0.0052, 0.0069, 0.5843], ["Ga", 0.1698, 0.344, 0.5876], ["Ga", 0.3343, 0.6767, 0.5896], ["Ga", 0.3393, 0.1724, 0.5873], ["Ga", 0.4983, 0.5079, 0.5863], ["Ga", 0.6724, 0.8394, 0.5847], ["Ga", 0.5072, 0.0043, 0.5877], ["Ga", 0.6673, 0.3412, 0.5866], ["Ga", 0.8368, 0.6704, 0.5885], ["Ga", 0.8416, 0.1726, 0.5908], ["N", 0.1687, 0.6708, 0.5735], ["N", 0.3378, 0.004, 0.5752], ["N", 0.1746, 0.1766, 0.5735], ["N", 0.3342, 0.5108, 0.5737], ["N", 0.5016, 0.8363, 0.5737], ["N", 0.4998, 0.3402, 0.5737], ["N", 0.6691, 0.6694, 0.5733], ["N", 0.8384, 0.0072, 0.5729], ["N", 0.6717, 0.1736, 0.5752], ["N", 0.8341, 0.5044, 0.5733], ["N", 0.002, 0.8372, 0.5727], ["N", 0.0011, 0.3368, 0.5738], ["Ga", 0.1675, 0.6668, 0.5329], ["Ga", 0.3342, 0.0006, 0.5333], ["Ga", 0.1684, 0.1688, 0.5328], ["Ga", 0.3331, 0.5018, 0.5331], ["Ga", 0.4991, 0.8328, 0.533], ["Ga", 0.4999, 0.3344, 0.5328], ["Ga", 0.6675, 0.6667, 0.5328], ["Ga", 0.8341, 0.0018, 0.5325], ["Ga", 0.6683, 0.1676, 0.5338], ["Ga", 0.8335, 0.5009, 0.5328], ["Ga", 0.9996, 0.8329, 0.5325], ["Ga", 0.9995, 0.3328, 0.5332], ["N", 0.0, 0.5, 0.5194], ["N", 0.1667, 0.8333, 0.5194], ["N", 0.0, 0.0, 0.5194], ["N", 0.1667, 0.3333, 0.5194], ["N", 0.3333, 0.6667, 0.5194], ["N", 0.3333, 0.1667, 0.5194], ["N", 0.5, 0.5, 0.5194], ["N", 0.6667, 0.8333, 0.5194], ["N", 0.5, 0.0, 0.5194], ["N", 0.6667, 0.3333, 0.5194], ["N", 0.8333, 0.6667, 0.5194], ["N", 0.8333, 0.1667, 0.5194], ["Ga", 0.0, 0.5, 0.4784], ["Ga", 0.1667, 0.8333, 0.4784], ["Ga", 0.0, 0.0, 0.4784], ["Ga", 0.1667, 0.3333, 0.4784], ["Ga", 0.3333, 0.6667, 0.4784], ["Ga", 0.3333, 0.1667, 0.4784], ["Ga", 0.5, 0.5, 0.4784], ["Ga", 0.6667, 0.8333, 0.4784], ["Ga", 0.5, 0.0, 0.4784], ["Ga", 0.6667, 0.3333, 0.4784], ["Ga", 0.8333, 0.6667, 0.4784], ["Ga", 0.8333, 0.1667, 0.4784], ["N", 0.1667, 0.6667, 0.465], ["N", 0.3333, 1.0, 0.465], ["N", 0.1667, 0.1667, 0.465], ["N", 0.3333, 0.5, 0.465], ["N", 0.5, 0.8333, 0.465], ["N", 0.5, 0.3333, 0.465], ["N", 0.6667, 0.6667, 0.465], ["N", 0.8333, 1.0, 0.465], ["N", 0.6667, 0.1667, 0.465], ["N", 0.8333, 0.5, 0.465], ["N", 0.0, 0.8333, 0.465], ["N", 1.0, 0.3333, 0.465], ["Ga", 0.1667, 0.6667, 0.4241], ["Ga", 0.3333, 1.0, 0.4241], ["Ga", 0.1667, 0.1667, 0.4241], ["Ga", 0.3333, 0.5, 0.4241], ["Ga", 0.5, 0.8333, 0.4241], ["Ga", 0.5, 0.3333, 0.4241], ["Ga", 0.6667, 0.6667, 0.4241], ["Ga", 0.8333, 1.0, 0.4241], ["Ga", 0.6667, 0.1667, 0.4241], ["Ga", 0.8333, 0.5, 0.4241], ["Ga", 0.0, 0.8333, 0.4241], ["Ga", 1.0, 0.3333, 0.4241], ["N", 0.0, 0.5, 0.4107], ["N", 0.1667, 0.8333, 0.4107], ["N", 0.0, 0.0, 0.4107], ["N", 0.1667, 0.3333, 0.4107], ["N", 0.3333, 0.6667, 0.4107], ["N", 0.3333, 0.1667, 0.4107], ["N", 0.5, 0.5, 0.4107], ["N", 0.6667, 0.8333, 0.4107], ["N", 0.5, 0.0, 0.4107], ["N", 0.6667, 0.3333, 0.4107], ["N", 0.8333, 0.6667, 0.4107], ["N", 0.8333, 0.1667, 0.4107], ["Ga", 0.0, 0.5, 0.3697], ["Ga", 0.1667, 0.8333, 0.3697], ["Ga", 0.0, 0.0, 0.3697], ["Ga", 0.1667, 0.3333, 0.3697], ["Ga", 0.3333, 0.6667, 0.3697], ["Ga", 0.3333, 0.1667, 0.3697], ["Ga", 0.5, 0.5, 0.3697], ["Ga", 0.6667, 0.8333, 0.3697], ["Ga", 0.5, 0.0, 0.3697], ["Ga", 0.6667, 0.3333, 0.3697], ["Ga", 0.8333, 0.6667, 0.3697], ["Ga", 0.8333, 0.1667, 0.3697], ["N", 0.1667, 0.6667, 0.3563], ["N", 0.3333, 1.0, 0.3563], ["N", 0.1667, 0.1667, 0.3563], ["N", 0.3333, 0.5, 0.3563], ["N", 0.5, 0.8333, 0.3563], ["N", 0.5, 0.3333, 0.3563], ["N", 0.6667, 0.6667, 0.3563], ["N", 0.8333, 1.0, 0.3563], ["N", 0.6667, 0.1667, 0.3563], ["N", 0.8333, 0.5, 0.3563], ["N", 0.0, 0.8333, 0.3563], ["N", 1.0, 0.3333, 0.3563], ["H", 0.3333, 1.0, 0.335], ["H", 0.1667, 0.1667, 0.335], ["H", 0.3333, 0.5, 0.335], ["H", 0.5, 0.8333, 0.335], ["H", 0.6667, 0.6667, 0.335], ["H", 0.6667, 0.1667, 0.335], ["H", 0.8333, 0.5, 0.335], ["H", 0.0, 0.8333, 0.335], ["H", 1.0, 0.3333, 0.335], ["Ga", 0.9971, 0.4929, 0.0002], ["Ga", 0.1598, 0.8238, 0.9982], ["Ga", 0.9984, 0.9996, 0.0007], ["Ga", 0.1626, 0.3326, 1.0], ["Ga", 0.3298, 0.6604, 0.0013], ["Ga", 0.3262, 0.1551, 0.0005], ["Ga", 0.4963, 0.4913, 0.0021], ["Ga", 0.6662, 0.8274, 0.0016], ["Ga", 0.5022, 0.0012, 0.9984], ["Ga", 0.6692, 0.3266, 0.998], ["Ga", 0.8313, 0.6606, 0.0025], ["Ga", 0.8301, 0.1623, 0.9975], ["N", 0.1632, 0.662, 0.0132], ["N", 0.33, 0.9895, 0.0124], ["N", 0.1663, 0.1671, 0.0137], ["N", 0.3314, 0.4953, 0.0139], ["N", 0.4981, 0.8311, 0.0123], ["N", 0.4975, 0.3227, 0.0127], ["N", 0.6635, 0.6601, 0.0148], ["N", 0.831, 0.9953, 0.0134], ["N", 0.6651, 0.1614, 0.0135], ["N", 0.8324, 0.494, 0.0139], ["N", 0.9981, 0.8315, 0.0133], ["N", 0.9959, 0.3285, 0.014], ["Ga", 0.1655, 0.6663, 0.0541], ["Ga", 0.3333, 0.9981, 0.0537], ["Ga", 0.167, 0.1675, 0.0544], ["Ga", 0.3326, 0.4989, 0.0547], ["Ga", 0.4998, 0.834, 0.054], ["Ga", 0.5003, 0.3312, 0.0539], ["Ga", 0.6664, 0.6661, 0.0551], ["Ga", 0.8335, 0.0005, 0.0541], ["Ga", 0.6669, 0.1662, 0.0538], ["Ga", 0.8331, 0.4982, 0.0544], ["Ga", 0.0003, 0.8337, 0.0543], ["Ga", 0.9989, 0.3324, 0.0542], ["N", 0.0, 0.5, 0.0677], ["N", 0.1667, 0.8333, 0.0677], ["N", 0.0, 0.0, 0.0677], ["N", 0.1667, 0.3333, 0.0677], ["N", 0.3333, 0.6667, 0.0677], ["N", 0.3333, 0.1667, 0.0677], ["N", 0.5, 0.5, 0.0677], ["N", 0.6667, 0.8333, 0.0677], ["N", 0.5, 0.0, 0.0677], ["N", 0.6667, 0.3333, 0.0677], ["N", 0.8333, 0.6667, 0.0677], ["N", 0.8333, 0.1667, 0.0677], ["Ga", 0.0, 0.5, 0.1087], ["Ga", 0.1667, 0.8333, 0.1087], ["Ga", 0.0, 0.0, 0.1087], ["Ga", 0.1667, 0.3333, 0.1087], ["Ga", 0.3333, 0.6667, 0.1087], ["Ga", 0.3333, 0.1667, 0.1087], ["Ga", 0.5, 0.5, 0.1087], ["Ga", 0.6667, 0.8333, 0.1087], ["Ga", 0.5, 0.0, 0.1087], ["Ga", 0.6667, 0.3333, 0.1087], ["Ga", 0.8333, 0.6667, 0.1087], ["Ga", 0.8333, 0.1667, 0.1087], ["N", 0.1667, 0.6667, 0.1221], ["N", 0.3333, 1.0, 0.1221], ["N", 0.1667, 0.1667, 0.1221], ["N", 0.3333, 0.5, 0.1221], ["N", 0.5, 0.8333, 0.1221], ["N", 0.5, 0.3333, 0.1221], ["N", 0.6667, 0.6667, 0.1221], ["N", 0.8333, 1.0, 0.1221], ["N", 0.6667, 0.1667, 0.1221], ["N", 0.8333, 0.5, 0.1221], ["N", 0.0, 0.8333, 0.1221], ["N", 1.0, 0.3333, 0.1221], ["Ga", 0.1667, 0.6667, 0.163], ["Ga", 0.3333, 1.0, 0.163], ["Ga", 0.1667, 0.1667, 0.163], ["Ga", 0.3333, 0.5, 0.163], ["Ga", 0.5, 0.8333, 0.163], ["Ga", 0.5, 0.3333, 0.163], ["Ga", 0.6667, 0.6667, 0.163], ["Ga", 0.8333, 1.0, 0.163], ["Ga", 0.6667, 0.1667, 0.163], ["Ga", 0.8333, 0.5, 0.163], ["Ga", 0.0, 0.8333, 0.163], ["Ga", 1.0, 0.3333, 0.163], ["N", 0.0, 0.5, 0.1764], ["N", 0.1667, 0.8333, 0.1764], ["N", 0.0, 0.0, 0.1764], ["N", 0.1667, 0.3333, 0.1764], ["N", 0.3333, 0.6667, 0.1764], ["N", 0.3333, 0.1667, 0.1764], ["N", 0.5, 0.5, 0.1764], ["N", 0.6667, 0.8333, 0.1764], ["N", 0.5, 0.0, 0.1764], ["N", 0.6667, 0.3333, 0.1764], ["N", 0.8333, 0.6667, 0.1764], ["N", 0.8333, 0.1667, 0.1764], ["Ga", 0.0, 0.5, 0.2174], ["Ga", 0.1667, 0.8333, 0.2174], ["Ga", 0.0, 0.0, 0.2174], ["Ga", 0.1667, 0.3333, 0.2174], ["Ga", 0.3333, 0.6667, 0.2174], ["Ga", 0.3333, 0.1667, 0.2174], ["Ga", 0.5, 0.5, 0.2174], ["Ga", 0.6667, 0.8333, 0.2174], ["Ga", 0.5, 0.0, 0.2174], ["Ga", 0.6667, 0.3333, 0.2174], ["Ga", 0.8333, 0.6667, 0.2174], ["Ga", 0.8333, 0.1667, 0.2174], ["N", 0.1667, 0.6667, 0.2308], ["N", 0.3333, 1.0, 0.2308], ["N", 0.1667, 0.1667, 0.2308], ["N", 0.3333, 0.5, 0.2308], ["N", 0.5, 0.8333, 0.2308], ["N", 0.5, 0.3333, 0.2308], ["N", 0.6667, 0.6667, 0.2308], ["N", 0.8333, 1.0, 0.2308], ["N", 0.6667, 0.1667, 0.2308], ["N", 0.8333, 0.5, 0.2308], ["N", 0.0, 0.8333, 0.2308], ["N", 1.0, 0.3333, 0.2308], ["H", 0.3333, 1.0, 0.2521], ["H", 0.1667, 0.1667, 0.2521], ["H", 0.3333, 0.5, 0.2521], ["H", 0.5, 0.8333, 0.2521], ["H", 0.6667, 0.6667, 0.2521], ["H", 0.6667, 0.1667, 0.2521], ["H", 0.8333, 0.5, 0.2521], ["H", 0.0, 0.8333, 0.2521], ["H", 1.0, 0.3333, 0.2521], ["O", 0.7477, 0.7524, 0.8674], ["O", 0.2652, 0.8457, 0.856], ["N", 0.1839, 0.3483, 0.6274], ["Al", 0.6179, 0.0952, 0.8169], ["Al", 0.009, 0.2672, 0.6506], ["O", 0.3157, 0.6435, 0.8623], ["Sc", 0.328, 0.5541, 0.7257], ["N", 0.3545, 0.7543, 0.8118], ["O", 0.3368, 0.3586, 0.7216], ["Al", 0.7039, 0.2926, 0.7068], ["O", 0.1239, 0.4863, 0.7293], ["O", 0.9954, 0.5124, 0.6244], ["O", 0.7297, 0.5636, 0.8206], ["N", 0.2488, 0.9945, 0.8148], ["O", 0.0805, 0.6584, 0.815], ["O", 0.3111, 0.5055, 0.6795], ["O", 0.481, 0.7499, 0.906], ["Al", 0.5567, 0.7618, 0.7473], ["Al", 0.3753, 0.1497, 0.7958], ["Sc", 0.4944, 0.817, 0.9454], ["Al", 0.7958, 0.0699, 0.7333], ["Al", 0.284, 0.3349, 0.6859], ["O", 0.6749, 0.9329, 0.7578], ["O", 0.3298, 0.2799, 0.9146], ["O", 0.5888, 0.455, 0.8659], ["O", 0.435, 0.7693, 0.723], ["Al", 0.3317, 0.5244, 0.6417], ["O", 0.0298, 0.0379, 0.9622], ["Al", 0.2973, 0.6391, 0.8977], ["Al", 0.149, 0.9899, 0.9469], ["Al", 0.6074, 0.156, 0.8693], ["Al", 0.657, 0.6388, 0.9512], ["O", 0.523, 0.129, 0.7855], ["Al", 0.0305, 0.4901, 0.6982], ["N", 0.1155, 0.1936, 0.6719], ["Al", 0.8371, 0.1052, 0.8939], ["Al", 0.7483, 0.7339, 0.8306], ["Sc", 0.9635, 0.9666, 0.8855], ["Sc", 0.5987, 0.5115, 0.7025], ["Sc", 0.8277, 0.458, 0.6513], ["Sc", 0.9069, 0.6394, 0.7996], ["O", 0.0892, 0.9068, 0.9141], ["Sc", 0.854, 0.8071, 0.7415], ["Al", 0.284, 0.3222, 0.8279], ["Al", 0.8453, 0.3175, 0.8106], ["Al", 0.0172, 0.032, 0.6934], ["O", 0.6466, 0.6324, 0.915], ["Al", 0.5146, 0.2812, 0.6494], ["O", 0.5304, 0.9874, 0.6259], ["O", 0.1278, 0.8272, 0.9601], ["O", 0.2196, 0.47, 0.912], ["O", 0.1289, 0.0113, 0.8607], ["Al", 0.8367, 0.4942, 0.9464], ["O", 0.5333, 0.007, 0.9582], ["O", 0.1902, 0.6799, 0.9185], ["Al", 0.9533, 0.1742, 0.8297], ["Al", 0.9985, 0.1748, 0.9471], ["O", 0.6858, 0.8453, 0.6235], ["O", 0.4197, 0.6177, 0.7647], ["O", 0.9319, 0.8254, 0.8198], ["Al", 0.5483, 0.1599, 0.7476], ["Sc", 0.4923, 0.9572, 0.7055], ["O", 0.6436, 0.6747, 0.6721], ["O", 0.9125, 0.9575, 0.7731], ["O", 0.6526, 0.3684, 0.6246], ["O", 0.1376, 0.8099, 0.6249], ["N", 0.3836, 0.0608, 0.7262], ["O", 0.5877, 0.359, 0.9098], ["N", 0.8341, 0.1551, 0.9589], ["Al", 0.0615, 0.7342, 0.9222], ["Al", 0.234, 0.8213, 0.8168], ["O", 0.2904, 0.325, 0.8657], ["O", 0.7648, 0.9328, 0.9086], ["O", 0.9562, 0.354, 0.6743], ["O", 0.8201, 0.631, 0.7625], ["O", 0.3125, 0.1257, 0.9615], ["Al", 0.1848, 0.179, 0.6372], ["O", 0.9562, 0.214, 0.749], ["O", 0.7853, 0.5485, 0.6866], ["O", 0.1356, 0.3476, 0.9617], ["Al", 0.449, 0.6621, 0.801], ["N", 0.1098, 0.1722, 0.8127], ["O", 0.4447, 0.3516, 0.6734], ["N", 0.8977, 0.0724, 0.8606], ["N", 0.0273, 0.8871, 0.6751], ["O", 0.6455, 0.2767, 0.6721], ["Sc", 0.198, 0.9164, 0.7044], ["O", 0.7052, 0.1595, 0.9026], ["Al", 0.9657, 0.3787, 0.7503], ["N", 0.0207, 0.1727, 0.9096], ["O", 0.3218, 0.489, 0.8155], ["Al", 0.3236, 0.1903, 0.7327], ["Al", 0.0061, 0.849, 0.638], ["Al", 0.6132, 0.3949, 0.8332], ["Al", 0.7116, 0.5314, 0.8963], ["Al", 0.287, 0.0128, 0.8558], ["N", 0.6813, 0.322, 0.9581], ["O", 0.3513, 0.1895, 0.628], ["N", 0.8509, 0.1557, 0.6298], ["N", 0.6403, 0.7732, 0.8075], ["O", 0.0018, 0.5086, 0.9604], ["N", 0.7927, 0.1219, 0.8051], ["N", 0.5543, 0.9968, 0.8495], ["O", 0.4361, 0.1536, 0.8725], ["Al", 0.6922, 0.1681, 0.9431], ["Al", 0.6932, 0.9981, 0.6409], ["O", 0.142, 0.0754, 0.7223], ["N", 0.5936, 0.9061, 0.673], ["N", 0.6424, 0.6932, 0.725], ["Sc", 0.4757, 0.306, 0.9441], ["N", 0.877, 0.4226, 0.7785], ["Al", 0.4404, 0.3133, 0.8844], ["Al", 0.4287, 0.8526, 0.6514], ["Sc", 0.1852, 0.5531, 0.8286], ["N", 0.8368, 0.6883, 0.6279], ["N", 0.8843, 0.5853, 0.9126], ["O", 0.8008, 0.6265, 0.9643], ["N", 0.6897, 0.2778, 0.8352], ["O", 0.5097, 0.4844, 0.9635], ["Al", 0.1355, 0.6622, 0.6416], ["Al", 0.1976, 0.3054, 0.8993], ["Al", 0.6717, 0.6858, 0.6367], ["O", 0.4959, 0.552, 0.6249], ["O", 0.0065, 0.7752, 0.7239], ["Al", 0.6514, 0.7707, 0.8949], ["O", 0.337, 0.8981, 0.6761], ["O", 0.0046, 0.3604, 0.8285], ["O", 0.293, 0.1901, 0.7688], ["N", 0.6726, 0.1313, 0.7248], ["Al", 0.7782, 0.4636, 0.7518], ["O", 0.4348, 0.2999, 0.8188], ["Al", 0.6778, 0.8191, 0.6932], ["Al", 0.0815, 0.9954, 0.8245], ["Al", 0.9496, 0.7053, 0.6897], ["O", 0.6369, 0.7794, 0.9633], ["Al", 0.1609, 0.5153, 0.9447], ["N", 0.844, 0.9664, 0.7094], ["Al", 0.413, 0.8217, 0.8481], ["Sc", 0.0811, 0.1408, 0.7681], ["N", 0.6121, 0.3482, 0.7338], ["N", 0.3124, 0.6802, 0.6316], ["Al", 0.7543, 0.946, 0.7913], ["N", 0.0614, 0.6378, 0.6769], ["O", 0.0567, 0.0159, 0.622], ["O", 0.3201, 0.6513, 0.9623], ["O", 0.8772, 0.4225, 0.7222]]}, "definitions": "The barrier for holes is the channel's valence edge less the insulator's, and that for electrons is the insulator's conduction edge less the channel's. By our own rule, the glass's valence edge passes over one filled level for every 20 anions, which in oxides usually puts it 0.2 to 0.7 eV under the highest, and with nitrogen can put it further. Its conduction edge passes over up to as many empty levels that are spread over fewer than ten atoms.", "run_times": ["r²SCAN and HSE06 on the channel's crystal (4 atoms): 11 s on 16 vCPUs (Intel Xeon).", "melt, quench and vibrations of the glass with PET-MAD, 6 runs (127 atoms): 2,726 to 3,466 s each on 4 vCPUs (AMD EPYC).", "r²SCAN relaxation of the glass in the DFT code, 6 runs (127 atoms): 170 to 368 s each on 16 vCPUs (Intel Xeon).", "levels of the glass in the DFT code, once with HSE06 and twice with dielectric-dependent PBE0, 6 runs (127 atoms): 301 to 495 s each on 16 vCPUs (Intel Xeon).", "melt and quench of the insulator on the channel with PET-MAD, 10 runs (314 atoms): 1,390 to 2,161 s each on 16 vCPUs (AMD EPYC).", "r²SCAN relaxation of the stack in the DFT code, 10 runs (404 atoms): 426 to 884 s each on 16 vCPUs (Intel Xeon)."]}